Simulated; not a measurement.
{"formula": "C22H18CuLu2N2O18", "space_group": "P-1", "property": "surface energy and band edges", "of": {"face": "(0 0 1)", "termination": "H (out of HO), with O (out of HO) at 0.35 Å and CO at 0.98 Å beneath it as cut"}, "method": {"name": "r²SCAN+rVV10 on a slab, with HSE06 for the band edges that are marked so", "program": "dft", "known_error": "Magnets with a gap are untested, and on ten faces of other crystals ionisation energies were on average 0.8 eV too low in r²SCAN and 0.4 eV off in HSE06, and up to 1.7 and 1.1 too low."}, "notes": ["The slab was started in the crystal's magnetic order, and no other was tried at the face.", "Layers, chains or molecules can stay where the learned potential left them, with forces under the limit, so the outer atoms' moves are unsure.", "The moments are sizes, for each element's outermost atoms, however deep those lie. Each is within a sphere whose radius is about 0.4 of its atom's shortest bond, so a change in that bond at the face changes the value by that alone.", "The cut isn't flat, but goes round some atoms.", "The slab's atoms weren't shaken in DFT, so any distortion that orders the orbitals at the face may have been missed. In our tests with a U on six faces whose ions have a choice of orbitals, shaking lowered two surface energies, by 12 and 23%.", "The slab is bare and stoichiometric. A learned potential (PET-OMat) chose its cut and starting positions, from which r²SCAN+rVV10 relaxed it, with its middle held. A reconstruction may have been missed.", "The remaining notes are on the crystal's structure and ground state.", "r²SCAN binds monovalent Cu in oxides too weakly against divalent Cu and the metal, by about 0.1 eV for each Cu atom in our test against measurement. So it makes Cu₂O unstable against CuO and Cu, though the real one is stable.", "Without a U, the gap in r²SCAN+rVV10 of a compound with moments on an open d shell can be several times too narrow.", "r²SCAN+rVV10 can choose the wrong magnetic order, or give one to a crystal that really has none."], "caution": "The crystal's structure or ground state is in some doubt; see the notes after the results.", "values": {"surface_energy_J_per_m2": 0.4, "ionisation_energy_eV": 6.39, "electron_affinity_eV": 4.47, "ionisation_energy_hse06_eV": 7.66, "electron_affinity_hse06_eV": 3.54, "gap_at_face_eV": 1.92, "tensile_surface_stress_averaged_over_directions_N_per_m": 0.1, "outer_atoms_move_out_from_slab_middle_A": {"H": 0.43}, "moment_within_spheres_of_topmost_atoms_μB": {"Cu": 0.67}, "their_moment_within_spheres_in_the_crystal_μB": {"Cu": 0.67}}, "structure": {"cell": {"a": 6.441, "b": 7.844, "c": 12.94, "alpha": 102.75, "beta": 91.58, "gamma": 101.37}, "sites": [["N", "2i", 0.2158, 0.8909, 0.0504], ["H", "2i", 0.0033, 0.9457, 0.3653], ["H", "2i", 0.0799, 0.6302, 0.9804], ["H", "2i", 0.1083, 0.2247, 0.2963], ["H", "2i", 0.1444, 0.8242, 0.2715], ["H", "2i", 0.1585, 0.2982, 0.4211], ["H", "2i", 0.2175, 0.8918, 0.5152], ["H", "2i", 0.3802, 0.9946, 0.4275], ["H", "2i", 0.3271, 0.2722, 0.8338], ["H", "2i", 0.3647, 0.5113, 0.0613], ["Lu", "2i", 0.4283, 0.5751, 0.6475], ["Cu", "1a", 0, 0, 0], ["C", "2i", 0.0869, 0.8349, 0.3505], ["C", "2i", 0.0734, 0.3322, 0.6487], ["C", "2i", 0.2124, 0.7166, 0.0319], ["C", "2i", 0.2707, 0.873, 0.4351], ["C", "2i", 0.2702, 0.9173, 0.7745], ["C", "2i", 0.3518, 0.1997, 0.1193], ["C", "2i", 0.3733, 0.6535, 0.0746], ["C", "2i", 0.3743, 0.0107, 0.1123], ["C", "2i", 0.3884, 0.7226, 0.4151], ["C", "2i", 0.4559, 0.0422, 0.8437], ["C", "2i", 0.4574, 0.2252, 0.8653], ["O", "2i", 0.0893, 0.9222, 0.8045], ["O", "2i", 0.1367, 0.3626, 0.5603], ["O", "2i", 0.153, 0.4391, 0.7342], ["O", "2i", 0.2038, 0.2206, 0.0598], ["O", "2i", 0.2215, 0.2863, 0.3525], ["O", "2i", 0.3087, 0.8243, 0.6864], ["O", "2i", 0.4491, 0.671, 0.3244], ["O", "2i", 0.4235, 0.6424, 0.4875], ["O", "2i", 0.4779, 0.3269, 0.1787]], "relaxed_in": "r²SCAN+rVV10", "starting_structure": "a measured one from the Crystallography Open Database", "slab": {"atoms": 126, "thickness_A": 25.2, "surface_cell": {"a": 6.44, "b": 7.84, "gamma": 101.4}}}, "ground_state": {"method": "r²SCAN+rVV10", "program": "dft", "energy_above_hull_meV_per_atom": 154, "magnetic_order": "ferromagnetic", "kind_of_order_is_decided_in_this_method": false}, "notes_on_the_results": {"notes": ["The cut breaks 4.0 Lu–O (2.25 Å) bonds per nm², besides 4.0 H···O (1.78 Å) hydrogen bonds, for the two new faces together.", "The remaining notes are on the crystal's structure and ground state.", "The magnetic order is undecided, since the lowest states are too close to rank with confidence.", "The gap depends on the order: in r²SCAN+rVV10 and on the same k-points, another state, with opposed spins and no net moment, has a gap that is 0.06 eV wider."]}, "run_times": {"this_property": ["The learned potential PET-OMat, first guess at the structure, which DFT may not use (63 atoms): 42 s on 4 vCPUs (AMD EPYC).", "The learned potential PET-OMat, screening and relaxations of candidate slabs, 5 runs: from 8 s (at most 96 atoms) to 22 min (at most 200 atoms, 14 faces) on 16 vCPUs, summing to 35 min.", "r²SCAN+rVV10 relaxation in a fixed cell, 6 runs (spin-polarised, cell with vacuum): from 62 s (63 atoms, 9 k-points, 12 steps) to 6.0 min (189 atoms, 6 k-points, 9 steps) on 16 vCPUs, summing to 21 min.", "r²SCAN+rVV10 single point, 12 runs (spin-polarised): from 19 s (63 atoms, 4 k-points, cell with vacuum) to 4.4 min (189 atoms, 8 k-points, cell with vacuum) on 16 vCPUs, summing to 18 min.", "r²SCAN+rVV10 single point with band energies, 4 runs (spin-polarised): from 35 s (63 atoms, 18 k-points, bands at 1 k-point) to 7.6 min (189 atoms, 8 k-points, bands at 17 k-points, cell with vacuum) on 16 vCPUs (Intel Xeon), summing to 16 min.", "HSE06 single point with band energies (63 atoms, 18 k-points, bands at 6 k-points, spin-polarised): 84 s on 32 vCPUs (AMD EPYC).", "HSE06 single point, 3 runs (spin-polarised, cell with vacuum): from 1.9 min (63 atoms, 4 k-points) to 4.0 min (126 atoms, 2 k-points) on 16 vCPUs (Intel Xeon), summing to 9.3 min.", "Together these used 27 vCPU-hours.", "These runs were for 3 cuts of its faces together."]}}